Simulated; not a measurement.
{"formula": "CdInPS", "space_group": "R3m", "property": "core-level shift in X-ray photoemission", "of": {"line": "P 2p", "reference": "CoP, in space group 62"}, "method": {"name": "r²SCAN without spin–orbit coupling, with a core electron taken out of one atom in a supercell of 64 atoms, and the valence electrons relaxed (ΔSCF). Our own script subtracts the reference crystal's result", "program": "VASP 6.6.1, with our DFT code and pydefect 0.10.1 for a charged supercell's images", "known_error": "In our tests on 31 lines of mostly covalent crystals with a gap and no oxygen or halogen, it missed the measured shifts by 0.3 eV on average, usually too high, and by about 0.9 in diamond, AlN and ZnS, while in ionic oxides most shifts were about 1 eV too high."}, "notes": ["The hole leaves the supercell charged. The screening part includes a correction of +0.24 eV for its periodic images, with the electrons' permittivity of 7.1 to 7.5 that our DFT code gives in r²SCAN.", "Counted from the valence band's top, as the known error's measurements of such crystals are too, a shift tells as much of that top as of the atom's charge. Counted from the Fermi level, as most spectra are, the line would lie higher by up to that top's real distance from the conduction band. The top is r²SCAN's, whose error differs between kinds of state, so a small shift between two crystals with unlike tops may be the functional's.", "A positive shift is a higher binding energy than the reference's. The initial-state part is from the level's depth in the ground state, and the screening part is positive where the hole is screened less well than in the reference. Satellites, vibrations and surfaces are left out.", "The level's depth is from the crystal's own cell, and the screening part from two runs of the supercell with the same settings, with the hole and without. There the hole's atom is a species of its own, and the others may have softer PAW files.", "The reference was calculated at its measured structure.", "The remaining notes are on the crystal's structure and ground state.", "The gap in r²SCAN+rVV10 is typically 20 to 30% too narrow, by our tests."], "structure": {"cell": {"a": 4.148, "c": 20.371}, "sites": [["Cd", "3a", 0, 0, 0], ["In", "3a", 0, 0, 0.4966], ["P", "3a", 0, 0, 0.1242], ["S", "3a", 0, 0, 0.6208]], "relaxed_in": "r²SCAN+rVV10", "starting_structure": "a calculated one, made by putting other elements into a structure from the Materials Project or the Crystallography Open Database and relaxing it with the learned potential PET-OMat"}, "values": {"binding_energy_from_the_valence_band_top_eV": 127.41, "binding_energy_shift_eV": -2.09, "initial_state_part_eV": -2.51, "screening_part_eV": 0.42, "counted_from": "the valence band's top", "reference_counted_from": "the Fermi level"}, "ground_state": {"method": "r²SCAN+rVV10", "program": "our DFT code", "energy_above_hull_meV_per_atom": 12, "magnetic_order": "none"}, "run_times": {"this_property": ["Our DFT code, r²SCAN DFPT permittivity and Born charges with their ground state (4 atoms, 392 k-points, 1,323-point k-mesh for the density and further k-points of its own for the field's response): 31 s on 16 vCPUs (AMD EPYC).", "pydefect, image-charge correction: 2 s on 4 vCPUs (AMD EPYC).", "Its runs, timed or not, include those on its reference."]}}